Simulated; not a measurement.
{"formula": "Na2CdIrF8", "space_group": "Cmmm", "property": "electric field gradients and quadrupole couplings", "method": {"name": "r²SCAN", "program": "our DFT code", "known_error": "In our tests on 74 crystals, none a known magnet or with a U, 83 quadrupole couplings lay typically 10% from the measured ones, but small ones can be far off, and in four salts with nearly degenerate d orbitals Fe's Mössbauer splittings were mostly 1.6 to 3 times too large."}, "notes": ["The gradients are for atoms at rest. Vzz is the tensor's principal value of largest size. A coupling is the size of eQVzz/h, for the isotope's tabulated quadrupole moment Q (Stone, IAEA, INDC(NDS)-0833, 2021). A site's number counts its element's sites in the structure's order. The gradients are calculated with harder PAW data than usual, which can change the gradients at elements other than Ir by about a tenth.", "Spin–orbit coupling is left out, which can move the gradients at and beside Ir. In our tests it moved some heavy elements' by next to nothing, and Bi's in Bi₂Se₃ by over half.", "The gradient at Ir is less sure than the known error says. In our repeats of gradients over 0.3 × 10²¹ V/m² that passed our other checks, our DFT code's and VASP's sizes differed by over a quarter at 17 of 48 sites of Ni and 12 of 44 of Ir, against 4% of all others.", "The gradients are those of the magnetic state, whose order, uneven filling of the orbitals or slight distortion can give a site a gradient or an asymmetry that the structure's symmetry forbids. Where it makes a site's atoms differ, the largest is given. An NQR line leaves out the hyperfine field of that order, which would split it.", "The remaining notes are on the crystal's structure and ground state.", "The magnetic orders were compared without spin–orbit coupling, which is strong on Ir, and can change which is lowest.", "r²SCAN can choose the wrong magnetic order, or give one to a crystal that really has none."], "caution": "The crystal's structure or ground state is in some doubt; see the notes after the results.", "structure": {"cell": {"a": 6.929, "b": 7.118, "c": 6.964}, "sites": [["Na", "4k", 0, 0, 0.2466], ["Cd", "2b", 0.5, 0, 0], ["Ir", "2c", 0.5, 0, 0.5], ["F", "4g", 0.2018, 0, 0], ["F", "4h", 0.2222, 0, 0.5], ["F", "8n", 0, 0.319, 0.2887]], "relaxed_in": "r²SCAN", "starting_structure": "a calculated one from the Alexandria database"}, "values": {"sites": {"Na": {"Vzz_1e21_V_per_m2": -0.55, "asymmetry": 0.76, "isotope": "23Na", "quadrupole_coupling_size_MHz": 1.37, "highest_NQR_line_MHz": 0.749}, "Cd": {"Vzz_1e21_V_per_m2": -22.5, "asymmetry": 0.64}, "F1": {"Vzz_1e21_V_per_m2": 7.51, "asymmetry": 0.07}, "F2": {"Vzz_1e21_V_per_m2": 16.1, "asymmetry": 0.38}, "F3": {"Vzz_1e21_V_per_m2": 16.4, "asymmetry": 0.16}}}, "ground_state": {"method": "r²SCAN", "program": "our DFT code", "energy_above_hull_meV_per_atom": 57, "magnetic_order": "antiferromagnetic", "kind_of_order_is_decided_in_this_method": false}, "notes_on_the_results": {"notes": ["By Löwdin's projections, Ir's d orbitals hold 6.69 electrons, and dxy + dx²−y² − (dxz + dyz)/2 − dz² is −0.43, with z along the axis of Vzz. These counts move charge from anions to cations, so they compare only between sites with like neighbours, and to about 0.03 electron. A positive imbalance makes Vzz more positive, but uneven p orbitals, which aren't counted, often outweigh it.", "The remaining notes are on the crystal's structure and ground state.", "The crystal's relaxation began in space group P2/m with 12 atoms in the primitive cell, and ended within 0.03 Å of the higher symmetry of space group Cmmm.", "The magnetic order is undecided, since the lowest states are too close to rank with confidence.", "The gap depends on the order: in r²SCAN and on the same k-points, another state, with a net moment of 1.0 μB per formula unit, has a gap that is 0.09 eV narrower.", "Without a U, the gap in r²SCAN of a compound with moments on an open d shell can be several times too narrow."]}, "run_times": {"this_property": ["Our DFT code, r²SCAN single point with electric field gradients (24 atoms, 128 k-points, spin-polarised, 800 eV cutoff): 2.6 min on 16 vCPUs (Intel Xeon).", "Our DFT code, r²SCAN single point (24 atoms, 128 k-points, spin-polarised): 41 s on 16 vCPUs (Intel Xeon).", "Together these used 52 vCPU-minutes."]}}